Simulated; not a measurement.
{"formula": "YPd4Al3", "space_group": "R-3m", "property": "optical response and colour of a metal", "method": {"name": "r²SCAN", "program": "dft", "known_error": "In our tests on 21 metals, its reflectance near 633 nm missed the measured one by 4 percentage points in the median, but by 19 to 28 in copper, TiN and AuAl₂, and in an earlier test by 38 in VN."}, "notes": ["The spectrum is that of independent particles, without local fields or spin–orbit coupling. The free electrons' damping isn't calculated, but taken as 0.1 eV. The transitions between bands are smeared by 0.1 eV, and their lifetimes, which would smooth peaks and dips, are left out.", "A reflectance is a flat surface's at normal incidence, and the colour is that of its mirror reflection in daylight. They and ε are means over polarisations. The film is free-standing and has that mean ε, and the sunlight is AM1.5G. The sphere is far smaller than the wavelength, and a value for a range is a mean over photon energy.", "The lowest plasmon is taken as the first energy at which ε₁ rises through zero with an ε₂ under 2, or under 5 if that zero is sharp. The strongest peak of energy loss can lie far higher. Over 8 eV ε₁ often grazes zero, so the plasmon can be many eV wide, and another zero could have counted. Its energy hasn't been tested against measurement."], "structure": {"cell": {"a": 4.285, "c": 25.168}, "sites": [["Y", "3a", 0, 0, 0], ["Pd", "6c", 0, 0, 0.1338], ["Pd", "6c", 0, 0, 0.4024], ["Al", "3b", 0, 0, 0.5], ["Al", "6c", 0, 0, 0.2413]], "relaxed_in": "r²SCAN", "starting_structure": "a calculated one from the Alexandria database"}, "values": {"unscreened_plasma_energy_of_free_electrons_eV": 5.4, "least_unscreened_plasma_energy_over_polarisations_eV": 4.6, "polarisation_of_plasmon_and_onset": "across c", "lowest_plasmon_eV": 14.82, "interband_onset_eV": null, "reflectance_percent": {"450 nm": 45, "550 nm": 63, "633 nm": 77, "650 nm": 77}, "permittivity_at_633_nm": {"ε1": -13, "ε2": 9.6}, "interband_ε2": {"0.5 eV": 116, "0.75 eV": 59, "1 eV": 30, "1.25 eV": 25, "1.5 eV": 15, "2 eV": 8.2, "3 eV": 5.0, "5 eV": 6.1}, "plasmonic_quality_−ε1/ε2_at_633_nm": 1.4, "colour_CIELAB": {"L*": 85, "a*": 2, "b*": 19, "C*": 19}, "sunlight_absorbed_by_an_opaque_piece_percent": 29, "daylight_through_a_10_nm_film_percent": 44, "width_of_hyperbolic_range_eV": 0.0, "absorption_of_a_small_sphere_in_water_um2_per_um3": {"400 to 700 nm": 34, "700 to 1350 nm": 3.2}, "mean_interband_ε2_from_800_to_2500_nm": 43}, "ground_state": {"method": "r²SCAN", "program": "dft", "energy_above_hull_meV_per_atom": 47, "magnetic_order": "none"}, "notes_on_the_results": {"notes": ["The free electrons' plasma energy is 5.40 eV (5.8 across c and 4.6 along c). The plasmon is given for light polarised across c, where the crystal conducts best. That polarisation's ε₁ first rises through zero at 3.00 eV, but with an ε₂ of 4.3 that is too damped to count as a plasmon. With such a loss a zero counts only if its width is under a fifth of its energy, and this one's width is 1.04 eV. The lowest zero that is sharp, or has little loss, is the plasmon at 14.82 eV.", "Up to 8 eV, the mean ε₂ of the transitions between bands has a local peak of 8.9 at 4.4 eV. For light polarised across c, the ε₂ of the transitions between bands is already over 1 at 0.3 eV, the lowest energy that is looked at, so no onset is given. A clear window, in which it stays under 1 just above the plasmon, is looked for only where the plasmon lies under 5 eV.", "At 633 nm, depending on the polarisation, it reflects 79% across c and 73% along c, a contrast of 6 points.", "Between 0.5 and 5 eV, a small sphere of it in water absorbs with its most prominent peak at 2.64 eV, where its cross-section for each volume is 49 μm² per μm³ and ε is −2.5 + 4.6i for the polarisation that absorbs most. By 5 eV that cross-section has risen further, to 67. The sphere's plasmon needs ε₁ near −3.5 and a small ε₂.", "From 4.44 eV to 6.50 eV, ε₁ is negative for one polarisation and positive for another, and that is the widest of several such stretches. But to count as hyperbolic it has to be larger in size than ε₂ in both, and no such range is 0.05 eV wide. Within that stretch it comes nearest at 4.93 eV, where ε is −1.8 + 7.0i across c and 1.3 + 4.9i along c."]}, "run_times": {"this_property": ["r²SCAN single point with independent-particle optics (8 atoms, 500 k-points, 114 bands, k·p interpolation between the k-points): 62 s on 4 vCPUs (AMD EPYC)."]}}